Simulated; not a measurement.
{"formula": "Sr4GaAs4", "space_group": "P4_2/nmc", "property": "orbital make-up of the electronic states", "method": {"name": "r²SCAN+rVV10, with Löwdin's projections of the states", "program": "our DFT code", "known_error": "In our tests on 61 crystals, our DFT code and VASP agreed within 0.05 eV on a centre and 1 point on a share nine times in ten, but another choice of orbitals often changes a share by 10 to 60% of itself, and typically moves a centre by 0.1 eV, or by 0.3 for an early metal's d and 0.7 for a metal's p."}, "notes": ["Our DFT code projects the states on free atoms' orbitals, made orthogonal by Löwdin's method, and our own script averages over energy, so counts and shares are approximate.", "A shell's centre is the mean energy of the middle 80% of its filled states, over all its element's atoms, and its marks are the means around their 10% and 90% points. Its count includes its share of the bonds, so a formally empty shell has one too.", "Energies are from the Fermi level, and states are counted down to −17 eV. A shell may have gaps between its marks, so its centre is a mean and needn't be a level. Weight in a distant band can pull a mark far out, and the centre too.", "Densities of states are of both spins, and are converged to about 5%, except beside narrow peaks and in dips. Those at the Fermi level are averaged over about 0.1 eV, so beside a steep edge they take in its tail.", "The rest of the states lies in shells that aren't named, such as most elements' outer s, or in no orbital, as between the atoms. Most metals' empty p shells aren't projected on, so their neighbours' counts and shares take in part of that weight.", "The empty d shell of Sr is projected on for the shares, and not for the counts.", "The d shell of Sr is wide enough to take in part of the neighbours' states, so its weight at the Fermi level can be too high."], "structure": {"origin_choice": 2, "cell": {"a": 8.95, "c": 6.505}, "sites": [["Sr", "8g", 0.25, 0.0166, 0.5572], ["Ga", "2a", 0.75, 0.25, 0.75], ["As", "8g", 0.25, 0.5165, 0.0423]], "relaxed_in": "r²SCAN+rVV10", "starting_structure": "a calculated one from the Alexandria database"}, "values": {"filled_shells": {"Ga 4s": {"electrons_per_atom": 1.1, "centre_eV": -7.02, "lower_mark_eV": -10.6, "upper_mark_eV": -5.2}, "Ga 4p": {"electrons_per_atom": 2.1, "centre_eV": null, "lower_mark_eV": null, "upper_mark_eV": -1.8}, "As 4s": {"electrons_per_atom": 1.7, "centre_eV": -9.63, "lower_mark_eV": -10.6, "upper_mark_eV": -7.1}, "As 4p": {"electrons_per_atom": 4.5, "centre_eV": -1.24, "lower_mark_eV": -3.1, "upper_mark_eV": -0.3}}, "states_at_the_fermi_level_per_eV_per_atom": 0.52, "mean_states_per_eV_per_atom_in_ranges_from_the_fermi_level": {"−1.5 to 0 eV": 0.96, "−0.3 to 0 eV": 0.72, "0 to 0.3 eV": 0.35, "0 to 1.5 eV": 0.087}, "shares_at_the_fermi_level_percent": {"As 4p": 83, "Sr 4d": 14, "the rest": 2}, "states_at_the_fermi_level_per_eV_per_atom_of_its_element": {"Sr 4d": 0.17, "Ga 4s": 0.001, "Ga 4p": 0.006, "As 4s": 0.005, "As 4p": 0.98}}, "ground_state": {"method": "r²SCAN+rVV10", "program": "our DFT code", "energy_above_hull_meV_per_atom": 56, "magnetic_order": "none"}, "notes_on_the_results": {"notes": ["Part of Ga 4p lies far down, among the s bands, which pull its lower mark down to −9.6 eV, and can pull its centre too, which comes out at −4.57 eV, so neither is given as a value.", "Within 1.5 eV of the Fermi level the density of states, per eV and atom and averaged over about 0.1 eV, is highest (1.43) at −0.45 eV. It stays above half of that from −0.97 to −0.18 eV. Unaveraged, it is under 0.002, as in a gap or a very light band, from about +0.43 to +1.03 eV."]}, "run_times": {"this_property": ["Our DFT code, r²SCAN+rVV10 single point with density of states, 2 runs (18 atoms, 96 k-points, 640-point k-mesh for the density of states): 85 to 95 s each on 16 vCPUs (Intel Xeon).", "Of these, the runs added for the analysis of the shells (methods run: r²SCAN+rVV10) used 23 vCPU-minutes.", "Of these, the runs added for the analysis of the Fermi level (methods run: r²SCAN+rVV10) used 25 vCPU-minutes.", "A calculation may also rest on runs that weren't added for it."]}}